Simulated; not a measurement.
{"title": "an adsorbed RuO₂Cl taking Cl from the terrace, and leaving as RuO₂Cl₂, on Ru(10-10) with 6 Cl on the cell's terrace", "sort": "a metal adatom's uptake of a ligand, and its desorption", "process": "chemical etching, by neutral molecules or atoms in a vacuum, with no ions, light or solvent", "equation": "*RuO₂Cl + *Cl → RuO₂Cl₂(g)", "notation": "A star marks an atom or group that is bound to the metal, and (g) one molecule in the gas. The adatom is written with every ligand that touches it, whether or not that also touches the terrace.", "surface": "Ru(10-10), with one Ru adatom as *RuO₂Cl, and 6 further Cl on the terrace in each cell (6.5 per nm²). A learned potential relaxed 240 arrangements, and DFT 3 of the lowest that have just those ligands on the adatom, a further Cl near it and a whole terrace. The lowest that kept those ligands and the terrace in DFT is used, and another form may be lower.", "series": [{"series": "A metal's adatom takes a ligand from the terrace and desorbs (the element that it takes: Cl; the atoms of that element that it already has: 1; its other ligands, which are O atoms: 2; the atoms of that element on the cell's terrace: 6)", "what_changes": "the metal and its face", "here": "Ru on Ru(10-10)"}, {"series": "A metal's adatom takes a ligand from the terrace and desorbs (the metal and its face: Ru on Ru(10-10); the element that it takes: Cl; its other ligands, which are O atoms: 2; the atoms of that element on the cell's terrace: 6)", "what_changes": "the atoms of that element that it already has", "here": 1}, {"series": "A metal's adatom takes a ligand from the terrace and desorbs (the metal and its face: Ru on Ru(10-10); the element that it takes: Cl; the atoms of that element that it already has: 1; the atoms of that element on the cell's terrace: 6)", "what_changes": "its other ligands, which are O atoms", "here": 2}, {"series": "A metal's adatom takes a ligand from the terrace and desorbs (the metal and its face: Ru on Ru(10-10); the element that it takes: Cl; the atoms of that element that it already has: 1; its other ligands, which are O atoms: 2)", "what_changes": "the atoms of that element on the cell's terrace", "here": 6}], "method": {"slab": "The slab was cut from the bulk crystal, with 8 atomic layers. The lowest 4 are held at the bulk's places. For this record DFT relaxed all but the 32 held atoms of the slab's 74 (Ru₆₅O₂Cl₇), in a periodic cell of 10.79 by 10.07 Å at 122° (0.92 nm²) that is 25 Å high.", "dft": "Plane-wave PAW DFT, with a cutoff of 540 eV (around which the plane waves fade out), a 3×3 mesh of k-points centred on Γ, Gaussian smearing of 0.2 eV and a dipole correction. Each gas is one molecule in a box, at the same cutoff. Structures were converged on r²SCAN+rVV10's own forces, to 0.03 eV/Å unless a doubt says otherwise, by our optimiser, in which a learned potential only chooses the next point. Each energy is then a single point with a search for lower electronic states, magnetic ones included. The values in rev-vdW-DF2 and RPBE are such single points on r²SCAN+rVV10's structures, and not those methods' own minima or saddles. RPBE has no dispersion term, so can put a state that dispersion binds, as it does a large adsorbed molecule, far too high.", "search": "Paths were searched with the potential PET-MAD (PET-MAD-S 1.6, learned from r²SCAN without spin), with D3(BJ) added. From 8 choices of reacting atoms it relaxed 388 poses with the bonds half made, tried to climb from 25 of them to saddles, and drove the bonds from 40 other starts, and found 51 paths, repeats included. The choices were of these sorts: with Cl pulled along the terrace; with Cl pulled off the terrace. 6 of the lowest paths were then tried in DFT. The record gives the lowest, preferring those without side reactions. Each saddle has a negative curvature in DFT, and was followed down on both sides. A lower path, or another reaction altogether, may exist. Beside those counts, a second search from 53 new starts, with another learned potential, offered DFT two further paths. The path that is given came from it. A further search with the first potential set a terrace's Cl down all around the group, and pulled it in from 3 places where it came to rest. That gave no path, or none that looked clearly better, for DFT to follow. Lastly, a learned potential tried 11 hops, turns and uptakes, in search of a lower route, with any minima that the terrace's symmetry or an exchange of like atoms relates taken as one. That gave none.", "zero_point_terms": "They are harmonic, from the vibrations of 14 atoms at and around the reacting bonds, with all the others held."}, "known_errors": ["This sort of step hasn't been checked against measurements. In a related check of 14 measured bonds of H, O, Cl and I atoms to metals, r²SCAN+rVV10 overbound by a mean 12% (28% in the four with a halogen), where RPBE erred by 5%.", "In 25 such steps whose site and path were searched again, from other seeds and harder, the barrier moved by a mean 0.09 eV (16%). It fell by 0.1 to 0.2 eV in four, and rose by 0.1 to 0.5 eV in six. ", "Energies are electronic ones, extrapolated to no smearing, with no zero-point, thermal or entropy terms and no spin–orbit coupling. They hold for this slab and coverage, and the slab's size wasn't varied for this case.", "The adatom stands for one that a step edge, an ion or earlier etching has supplied, and the cost of making it isn't included. Real metals often etch through a thicker reacted layer, or as dimers and trimers, which weren't calculated."], "doubts": ["Some of these results are doubtful; see the notes after them."], "reacting_bonds": {"mechanism_searched": "The adatom binds one more Cl, which may also stay bound to the terrace. The path ends at the adsorbed RuO₂Cl₂, if that has a minimum, and the desorption is then given only as an energy.", "bonds_to_form": ["Ru65–Cl69"], "bonds_free_to_break_or_stay": ["Ru60–Cl69", "Ru54–Cl69"]}, "outcome": "One saddle was found on the path. The step's largest rise is from the surface before the step to the products apart. The path's end is barely a minimum, and would hardly last. The barrier counts from before a move of 1.6 Å to the path's start, whose own saddle wasn't located. At the path's end the new ligand is on 2 terrace atoms.", "values": [{"quantity": "barrier", "definition": "The energy of the saddle less that of the surface before the step.", "eV": {"r²SCAN+rVV10": 0.78, "rev-vdW-DF2": 0.77, "RPBE": 0.96}, "agreement": "The slab's 2 methods with dispersion span 0.01 eV, or 1% of r²SCAN+rVV10's value.", "zero_point_term_to_add_eV": {"r²SCAN+rVV10": -0.02}}, {"quantity": "reverse barrier", "definition": "The energy of the saddle less that of the path's end.", "eV": {"r²SCAN+rVV10": 0.01, "rev-vdW-DF2": 0.0, "RPBE": -0.04}, "agreement": "The slab's 2 methods with dispersion span 0.01 eV.", "zero_point_term_to_add_eV": {"r²SCAN+rVV10": -0.01}}, {"quantity": "largest rise", "definition": "Each method's own largest rise from one state to a later one, between the reactants and the products, among the states that it calculated. In r²SCAN+rVV10 it's from the surface before the step to the products apart.", "eV": {"r²SCAN+rVV10": 6.17, "rev-vdW-DF2": 5.51, "RPBE": 2.95}, "agreement": "The slab's 2 methods with dispersion span 0.66 eV, or 11% of r²SCAN+rVV10's value.", "zero_point_term_to_add_eV": {"r²SCAN+rVV10": -0.04}}, {"quantity": "reaction energy", "definition": "The energy of the products apart less that of the surface before the step. It's negative where the step releases energy. The surface after is the lowest of 3 relaxed forms.", "eV": {"r²SCAN+rVV10": 6.17, "rev-vdW-DF2": 5.51, "RPBE": 2.95}, "agreement": "The slab's 2 methods with dispersion agree on the sign, and span 0.66 eV, or 11% of r²SCAN+rVV10's value. RPBE, without dispersion, has the same sign as r²SCAN+rVV10.", "zero_point_term_to_add_eV": {"r²SCAN+rVV10": -0.04}}, {"quantity": "reaction energy before anything leaves", "definition": "The energy of the path's end less that of the surface before the step. The path's end may not be the adsorbed product's lowest form.", "eV": {"r²SCAN+rVV10": 0.78, "rev-vdW-DF2": 0.76, "RPBE": 1.0}, "agreement": "The slab's 2 methods with dispersion agree on the sign, and span 0.02 eV, or 3% of r²SCAN+rVV10's value. RPBE, without dispersion, has the same sign as r²SCAN+rVV10.", "zero_point_term_to_add_eV": {"r²SCAN+rVV10": -0.01}}, {"quantity": "desorption energy of what leaves", "definition": "The energy of the products apart less that of the path's end. It includes the surface's relaxation afterwards, and no barrier to it was searched for. The path's end may not be the adsorbed product's lowest form.", "eV": {"r²SCAN+rVV10": 5.4, "rev-vdW-DF2": 4.74, "RPBE": 1.95}, "agreement": "The slab's 2 methods with dispersion agree on the sign, and span 0.66 eV, or 12% of r²SCAN+rVV10's value. RPBE, without dispersion, has the same sign as r²SCAN+rVV10.", "zero_point_term_to_add_eV": {"r²SCAN+rVV10": -0.03}}, {"quantity": "reaction energy to the lowest adsorbed product found", "definition": "The energy of the lowest adsorbed product of a separate search, to which no path was calculated, less that of the surface before the step. In it the adatom is on 4 terrace atoms, and has O at 2.03 Å (on 2 terrace atoms), O at 2.03 Å (on 2 terrace atoms), Cl at 2.41 Å (on 1 terrace atom) and Cl at 2.41 Å (on 1 terrace atom).", "eV": {"r²SCAN+rVV10": 0.07, "rev-vdW-DF2": 0.06, "RPBE": 0.29}, "agreement": "The slab's 2 methods with dispersion agree on the sign, and span 0.01 eV. RPBE, without dispersion, has the same sign as r²SCAN+rVV10."}, {"quantity": "desorption energy from the lowest adsorbed product found", "definition": "The energy of the products apart less that of this adsorbed product. No barrier to it was searched for.", "eV": {"r²SCAN+rVV10": 6.1, "rev-vdW-DF2": 5.45, "RPBE": 2.66}, "agreement": "The slab's 2 methods with dispersion agree on the sign, and span 0.65 eV, or 11% of r²SCAN+rVV10's value. RPBE, without dispersion, has the same sign as r²SCAN+rVV10."}], "rate_constants": {"about": "log₁₀ of rates in s⁻¹ over one saddle at one site, by harmonic transition-state theory. Each takes its method's energies, and r²SCAN+rVV10's quantum vibrations of the atoms that the zero-point terms cover, with those under 50 cm⁻¹ raised to that. The spread is that of the methods with dispersion. It isn't the whole error, since tunnelling, other paths, anharmonic motion and the other atoms' entropy are left out. None is given where a barrier is too low for the theory, or from a molecule that the method binds by under 3kT. They haven't been checked against measurements, and aren't rates of growth or etching.", "tables": [{"of": "From the surface before the step over the saddle. The products lie above this saddle, so the whole step can be far slower.", "rates": [{"celsius": 25, "log10_per_second": {"r²SCAN+rVV10": -0.5, "rev-vdW-DF2": -0.3, "RPBE": -3.5}, "spread_in_decades": 0.2}, {"celsius": 250, "log10_per_second": {"r²SCAN+rVV10": 5.1, "rev-vdW-DF2": 5.3, "RPBE": 3.4}, "spread_in_decades": 0.2}, {"celsius": 600, "log10_per_second": {"r²SCAN+rVV10": 8.1, "rev-vdW-DF2": 8.2, "RPBE": 7.1}, "spread_in_decades": 0.1}]}]}, "notes": ["In the surface after the step the other adsorbed Cl atoms are in the lowest arrangement that was relaxed for this record, so the energies to the gas include their rearranging.", "In rev-vdW-DF2 the atoms' moments differ much from r²SCAN+rVV10's in the surface before the step, the saddle, the path's end and the surface after the step.", "In RPBE the atoms' moments differ much from r²SCAN+rVV10's in the surface before the step, the saddle, the path's end and the surface after the step."], "states": {"about": "All of these are r²SCAN+rVV10's, unless a key names another method. An atom's number is its place in the cell, and a bonded neighbour is any atom within about 1.3 times the sum of the covalent radii, which at a saddle can be a mere contact. Energies count from the surface before the step, with any arriving gas far away. An imaginary wavenumber is from DFT's curvature along a direction that the optimiser's model gave, so its size is a lower limit. Atoms' moments are Hirshfeld's. Where a molecule has no bound empty level, its LUMO is a state of its box. A d band's centre is taken from 10 eV below the Fermi level to 5 eV above. The dipole is the whole cell's, and is positive where its positive end is on top.", "in_order": [{"state": "the surface before the step", "is": "a minimum", "energy_eV": 0.0, "lengths_Å": {"Ru65–Cl69": 3.67, "Ru60–Cl69": 2.42, "Ru54–Cl69": 2.48}, "bonded_neighbours_Å": {"Ru54": "Cl69 2.48, 10 Ru at 2.61 to 2.72", "Ru60": "Cl69 2.42, Cl71 2.42, 8 Ru at 2.61 to 2.75", "Ru65": "O66 2.03, O67 2.08, Cl68 2.28, Ru62 2.51, Ru63 2.52, Ru55 2.55, Ru49 2.60", "Cl69": "Ru60 2.42, Ru62 2.48, Ru54 2.48"}, "bader_charges_e": {"Ru54": 0.14, "Ru60": 0.26, "Ru65": 0.79, "Cl69": -0.41}, "moments_muB": {"cell": 0.44, "Ru54": 0.0, "Ru60": -0.02, "Ru65": 0.03, "Cl69": 0.0}, "work_function_eV": 5.77, "d_band_centres_from_the_fermi_level_eV": {"Ru54": -2.11, "Ru60": -2.0, "Ru65": -1.49}, "cell's_moment_by_method_muB": {"r²SCAN+rVV10": 0.4, "rev-vdW-DF2": 0.0, "RPBE": 0.0}, "dipole_e_Å": -0.45}, {"state": "the path's start", "is": "a minimum", "energy_eV": 0.0, "lengths_Å": {"Ru65–Cl69": 3.7, "Ru60–Cl69": 2.42, "Ru54–Cl69": 2.52}}, {"state": "the saddle", "is": "a saddle", "energy_eV": 0.78, "lengths_Å": {"Ru65–Cl69": 2.38, "Ru60–Cl69": 2.75, "Ru54–Cl69": 3.93}, "angles_deg": {"Ru60–Cl69–Ru65": 93, "Ru54–Cl69–Ru65": 101}, "imaginary_wavenumber_per_cm": 55, "bonded_neighbours_Å": {"Ru54": "Cl70 2.54, 10 Ru at 2.59 to 2.75", "Ru60": "Cl71 2.48, Cl70 2.52, Cl69 2.75, 8 Ru at 2.61 to 2.75", "Ru65": "O67 2.07, O66 2.07, Cl68 2.34, Cl69 2.38, Ru63 2.54, Ru62 2.54, Ru49 2.58, Ru55 2.60", "Cl69": "Ru65 2.38, Ru62 2.61, Ru60 2.75"}, "bader_charges_e": {"Ru54": 0.12, "Ru60": 0.27, "Ru65": 0.87, "Cl69": -0.45}, "moments_muB": {"cell": 0.46, "Ru54": -0.06, "Ru60": -0.1, "Ru65": 0.53, "Cl69": 0.04}, "work_function_eV": 5.34, "dipole_e_Å": -0.24, "other_bonds_since_the_reactants": "Ru54–Cl70 and Ru60–Cl70 formed, and Ru63–Cl70 parted"}, {"state": "the path's end", "is": "a minimum", "energy_eV": 0.78, "lengths_Å": {"Ru65–Cl69": 2.36, "Ru60–Cl69": 2.82, "Ru54–Cl69": 4.0}, "bonded_neighbours_Å": {"Ru54": "Cl70 2.50, 10 Ru at 2.58 to 2.75", "Ru60": "Cl71 2.48, Cl70 2.49, Cl69 2.82, 8 Ru at 2.61 to 2.75", "Ru65": "O66 2.07, O67 2.07, Cl69 2.36, Cl68 2.36, Ru62 2.54, Ru63 2.54, Ru55 2.59, Ru49 2.59", "Cl69": "Ru65 2.36, Ru62 2.67, Ru60 2.82"}, "bader_charges_e": {"Ru54": 0.12, "Ru60": 0.27, "Ru65": 0.86, "Cl69": -0.46}, "moments_muB": {"cell": 0.3, "Ru54": -0.06, "Ru60": -0.09, "Ru65": 0.42, "Cl69": 0.04}, "work_function_eV": 5.23, "dipole_e_Å": -0.18, "other_bonds_since_the_reactants": "Ru54–Cl70, Ru57–Cl68, Ru60–Cl70 and Ru63–Cl68 formed, and Ru63–Cl70 parted"}, {"state": "the surface after the step", "is": "a minimum", "bonded_neighbours_Å": {"Ru54": "10 Ru at 2.59 to 2.70", "Ru60": "Cl70 2.40, 8 Ru at 2.59 to 2.77"}, "bader_charges_e": {"Ru54": 0.06, "Ru60": 0.15}, "moments_muB": {"cell": 0.0, "Ru54": 0.0, "Ru60": -0.54}, "work_function_eV": 5.16, "cell's_moment_by_method_muB": {"r²SCAN+rVV10": 0.0, "rev-vdW-DF2": 0.0, "RPBE": 0.0}, "dipole_e_Å": -0.14}, {"state": "the leaving gas", "is": "a molecule of RuO₂Cl₂", "lengths_Å": {"Ru65–Cl69": 2.22}, "bonded_neighbours_Å": {"Ru65": "O66 1.67, O67 1.67, Cl69 2.22, Cl68 2.22", "Cl69": "Ru65 2.22"}, "bader_charges_e": {"Ru65": 1.87, "Cl69": -0.33}, "homo_lumo_gap_eV": {"r²SCAN+rVV10": 1.12}}]}, "structures": {"about": "Positions in Å of the reacting groups and the atoms that hold them, with the vacuum along +z. The minima and saddles are r²SCAN+rVV10's. The slab is periodic in its plane, so two bonded atoms may be printed a cell apart.", "the path's start": "Ru49 4.01 5.32 12.96; Ru54 1.36 1.08 13.00; Ru55 1.38 5.30 12.96; Ru57 5.37 7.43 13.75; Ru60 0.03 3.21 13.76; Ru61 0.04 7.37 13.82; Ru62 2.69 3.23 13.78; Ru63 2.69 7.41 13.78; Ru64 5.36 3.25 13.82; Ru65 2.75 5.33 15.17; O66 1.42 6.92 15.23; O67 3.97 3.71 15.24; Cl68 3.31 5.85 17.32; Cl69 1.31 1.93 15.37", "the saddle": "Ru49 4.02 5.34 12.97; Ru54 1.37 1.11 12.96; Ru55 1.37 5.28 12.98; Ru57 5.38 7.43 13.76; Ru60 0.01 3.19 13.78; Ru61 0.01 7.38 13.80; Ru62 2.71 3.20 13.80; Ru63 2.68 7.44 13.78; Ru64 5.39 3.25 13.79; Ru65 2.72 5.33 15.20; O66 1.36 6.90 15.20; O67 4.08 3.77 15.20; Cl68 3.93 6.98 16.34; Cl69 1.48 3.50 16.08", "the path's end": "Ru49 4.02 5.34 12.97; Ru54 1.37 1.11 12.96; Ru55 1.38 5.29 12.97; Ru57 5.38 7.43 13.77; Ru60 0.01 3.20 13.77; Ru61 0.00 7.38 13.79; Ru62 2.71 3.20 13.80; Ru63 2.68 7.43 13.80; Ru64 5.39 3.25 13.79; Ru65 2.70 5.31 15.20; O66 1.32 6.86 15.20; O67 4.07 3.77 15.20; Cl68 3.91 7.11 16.13; Cl69 1.49 3.53 16.14"}, "notes_on_the_results": {"doubts": ["In r²SCAN+rVV10 this slab is slightly lower with weak magnetic moments, which are probably an artefact of the functional.", "At the saddle none of the step's own bonds is clearly forming or breaking: each is either well beyond a bond's length or little changed by the unstable mode, in which Cl68 moves most. So it's either a very loose saddle or that of another motion on the way, such as a group's turning. Values that rest on it are this path's, and a better path may lie lower."]}, "run_times": ["search for an adatom's site with the learned potential PET-MAD and D3(BJ), 2 runs (74 atoms): 654 to 984 s each on 16 vCPUs (Intel Xeon).", "r²SCAN+rVV10 relaxation, with the learned potential PET-MAD choosing the steps, 14 runs (69 to 74 atoms): 140 to 2,238 s each on 16 vCPUs (AMD EPYC, AMD EPYC 9755, Intel Xeon, Intel Xeon 6975P-C).", "r²SCAN+rVV10 single point, with a search for lower electronic states, 17 runs (69 to 74 atoms): 1,488 to 5,405 s each on 16 vCPUs (AMD EPYC, AMD EPYC 9755, Intel Xeon, Intel Xeon 6975P-C).", "r²SCAN+rVV10 relaxations of a molecule in the DFT code, from several shapes and spins (5 atoms): 970 s on 8 vCPUs (AMD EPYC).", "starts for a second search with the learned potential PET-MAD and D3(BJ), 2 runs (74 atoms): 165 to 177 s each on 8 vCPUs (Intel Xeon).", "searches for saddles and their ends with a learned potential, and not DFT, 7 runs (74 atoms): 2 to 21 s each on one shared H100.", "single points on a second search's paths with the learned potential PET-MAD and D3(BJ), 2 runs (74 atoms): 69 to 77 s each on 4 vCPUs (Intel Xeon).", "search for the step's paths with the learned potential PET-MAD and D3(BJ), 2 runs (74 atoms): 454 to 1,243 s each on 16 vCPUs (AMD EPYC, Intel Xeon).", "r²SCAN+rVV10 search for saddles and their ends in the DFT code, with the learned potential PET-MAD choosing the steps (74 atoms): 14,063 s on 16 vCPUs (Intel Xeon 6975P-C).", "relaxations with the learned potential PET-MAD and D3(BJ) (69 atoms): 382 s on 8 vCPUs (AMD EPYC).", "r²SCAN+rVV10 relaxation of a molecule in the DFT code, with the learned potential PET-MAD choosing the steps, 2 runs (5 atoms): 64 to 67 s each on 8 vCPUs (AMD EPYC, AMD EPYC 9755).", "r²SCAN+rVV10 single point of a molecule in the DFT code, with a search for lower electronic states, 2 runs (5 atoms): 90 to 107 s each on 8 vCPUs (AMD EPYC, AMD EPYC 9755).", "rev-vdW-DF2 single point of a molecule in the DFT code, with a search for lower electronic states (5 atoms): 37 s on 8 vCPUs (AMD EPYC).", "RPBE single point of a molecule in the DFT code, with a search for lower electronic states (5 atoms): 21 s on 8 vCPUs (AMD EPYC).", "rev-vdW-DF2 single point, with a search for lower electronic states, 2 runs (74 atoms): 528 to 662 s each on 16 vCPUs (AMD EPYC 9755, Intel Xeon 6975P-C).", "RPBE single point, with a search for lower electronic states, 2 runs (74 atoms): 565 to 647 s each on 16 vCPUs (AMD EPYC 9755).", "rev-vdW-DF2 single points on 3 structures in the DFT code, with a search for lower electronic states (74 atoms): 1,631 s on 16 vCPUs (AMD EPYC 9755).", "RPBE single points on 3 structures in the DFT code, with a search for lower electronic states (74 atoms): 1,359 s on 16 vCPUs (Intel Xeon).", "r²SCAN+rVV10 force constants by finite differences in the DFT code, 4 runs (69 to 74 atoms): 4,189 to 9,729 s each on 16 vCPUs (AMD EPYC, AMD EPYC 9755, Intel Xeon, Intel Xeon 6975P-C).", "r²SCAN+rVV10 force constants by finite differences in the DFT code (5 atoms): 83 s on 8 vCPUs (AMD EPYC).", "search for paths from an adatom's other sides with the learned potential PET-MAD and D3(BJ) (74 atoms): 368 s on 16 vCPUs (Intel Xeon).", "relaxations with a learned potential, and not DFT (74 atoms): 1 s on one shared H100."]}